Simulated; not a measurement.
{"formula": "AgZn2AlSe4", "space_group": "I-42m", "property": "band gap", "method": {"name": "HSE06, without phonons or spin–orbit coupling, but for the values that name the coupling", "program": "dft", "known_error": "In our tests on 80 compounds of Cu or Ag, HSE06 missed the measured gap by 0.35 eV on average, and was usually too narrow."}, "values": {"band_gap_eV": 2.21, "gap_type": "direct", "valence_top_at": "Γ", "conduction_bottom_at": "Γ", "least_direct_gap_eV": 2.21, "band_gap_with_spin_orbit_eV": 2.15}, "structure": {"cell": {"a": 5.814, "c": 11.204}, "sites": [["Ag", "2a", 0, 0, 0], ["Zn", "4d", 0, 0.5, 0.25], ["Al", "2b", 0, 0, 0.5], ["Se", "8i", 0.2328, 0.2328, 0.3714]], "relaxed_in": "r²SCAN", "starting_structure": "a calculated one, made by putting other elements into a structure from the Materials Project or the Crystallography Open Database and relaxing it with the learned potential PET-OMat"}, "ground_state": {"method": "r²SCAN", "program": "dft", "energy_above_hull_meV_per_atom": 10, "band_gap_eV": 1.66, "magnetic_order": "none"}, "notes_on_the_results": {"notes": ["The gap with spin–orbit coupling is HSE06's, less the 0.06 eV that the coupling takes from the gap in r²SCAN on this structure."]}, "run_times": {"this_property": ["HSE06 single point with band energies (8 atoms, 75 k-points, bands at 3 k-points): 34 s on 16 vCPUs (AMD EPYC).", "r²SCAN+SOC single point with band energies (8 atoms, 75 k-points, with a search for the band edges): 45 s on 16 vCPUs (AMD EPYC).", "Together these used 21 vCPU-minutes.", "Of these, the runs added for a study of the band edges with spin–orbit coupling used 12 vCPU-minutes."]}}